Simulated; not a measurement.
{"formula": "Cu4Al", "space_group": "I4/m", "property": "optical response and colour of a metal", "method": {"name": "r²SCAN", "program": "dft", "known_error": "In our tests on 21 metals, its reflectance near 633 nm missed the measured one by 4 percentage points in the median, but by 19 to 28 in copper, TiN and AuAl₂, and in an earlier test by 38 in VN."}, "notes": ["The spectrum is that of independent particles, without local fields or spin–orbit coupling. The free electrons' damping isn't calculated, but taken as 0.1 eV. The transitions between bands are smeared by 0.1 eV, and their lifetimes, which would smooth peaks and dips, are left out.", "A reflectance is a flat surface's at normal incidence, and the colour is that of its mirror reflection in daylight. They and ε are means over polarisations. The film is free-standing and has that mean ε, and the sunlight is AM1.5G. The sphere is far smaller than the wavelength, and a value for a range is a mean over photon energy. The dip is the lowest clear local minimum from 390 to 750 nm, and its place is only rough.", "r²SCAN puts the filled d bands of Cu too high, so any transitions from them begin too low, in a true metal by some tenths of an eV.", "The lowest plasmon is taken as the first energy at which ε₁ rises through zero with an ε₂ under 2, or under 5 if that zero is sharp. The strongest peak of energy loss can lie far higher. Over 8 eV ε₁ often grazes zero, so the plasmon can be many eV wide, and another zero could have counted. Its energy hasn't been tested against measurement."], "values": {"unscreened_plasma_energy_of_free_electrons_eV": 8.64, "polarisation_of_plasmon_and_onset": "none, as they are those of the mean ε", "lowest_plasmon_eV": 12.68, "interband_onset_eV": null, "reflectance_percent": {"450 nm": 42, "550 nm": 70, "633 nm": 92, "650 nm": 92}, "permittivity_at_633_nm": {"ε1": -14, "ε2": 2.6}, "dip_in_reflectance": {"wavelength_nm": 480, "reflectance_percent": 35}, "interband_ε2": {"0.5 eV": 44, "0.75 eV": 38, "1 eV": 12, "1.25 eV": 5.7, "1.5 eV": 3.2, "2 eV": 1.5, "3 eV": 12, "5 eV": 5.8}, "plasmonic_quality_−ε1/ε2_at_633_nm": 5.5, "colour_CIELAB": {"L*": 87, "a*": 12, "b*": 29, "C*": 31}, "sunlight_absorbed_by_an_opaque_piece_percent": 19, "daylight_through_a_10_nm_film_percent": 59, "width_of_hyperbolic_range_eV": 0.0, "absorption_of_a_small_sphere_in_water_um2_per_um3": {"400 to 700 nm": 27, "700 to 1350 nm": 0.81}, "mean_interband_ε2_from_800_to_2500_nm": 19}, "structure": {"cell": {"a": 5.761, "c": 3.595}, "sites": [["Cu", "8h", 0.1979, 0.3988, 0], ["Al", "2a", 0, 0, 0]], "relaxed_in": "r²SCAN", "starting_structure": "a calculated one from the Alexandria database"}, "ground_state": {"method": "r²SCAN", "program": "dft", "energy_above_hull_meV_per_atom": 6, "magnetic_order": "none"}, "notes_on_the_results": {"notes": ["The free electrons' plasma energy is 8.64 eV (8.6 across c and 8.7 along c). The mean ε₁ first rises through zero at 2.58 eV, but with an ε₂ of 6.5 that is too damped to count as a plasmon. The lowest zero that is sharp, or has little loss, is the plasmon at 12.68 eV.", "Up to 8 eV, the mean ε₂ of the transitions between bands has local peaks of 12 at 3.0 eV and 6.2 at 5.2 eV. It is already over 1 at 0.3 eV, the lowest energy that is looked at, so no onset is given. A clear window, in which it stays under 1 just above the plasmon, is looked for only where the plasmon lies under 5 eV.", "Between 0.5 and 5 eV, a small sphere of it in water absorbs with its most prominent peak at 2.34 eV, where its cross-section for each volume is 58 μm² per μm³ and ε is −4.1 + 4.0i for the polarisation that absorbs most. By 5 eV that cross-section has risen further, to 76. The sphere's plasmon needs ε₁ near −3.5 and a small ε₂.", "The remaining notes are on the crystal's structure and ground state.", "The crystal's relaxation began in space group C2/m with 5 atoms in the primitive cell, and ended within 0.03 Å of the higher symmetry of space group I4/m."]}, "run_times": {"this_property": ["r²SCAN single point with independent-particle optics (5 atoms, 1,215 k-points, 61 bands, k·p interpolation between the k-points): 43 s on 4 vCPUs (AMD EPYC)."]}}